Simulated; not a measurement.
{"formula": "Rb2LaCeSe4", "space_group": "P2/m", "property": "magnetic ordering temperature, exchange couplings and magnons", "method": {"name": "r²SCAN+rVV10 fit to collinear orders' energies, with a classical Monte Carlo", "program": "The DFT code and UppASD 6.0.2", "known_error": "Our tests had too few crystals with such spins to give its error."}, "notes": ["These values belong to the calculated collinear order, which may well not be the real one, and another order would have others.", "The couplings are from the energies of collinear orders, with the relaxed crystal held. 16 runs were made, in cells of up to 32 atoms. The k-meshes have 12 to 27 points.", "The Curie–Weiss temperature is much rougher than an ordering temperature, and can have the wrong sign where couplings compete.", "With the same couplings, quantum spins S would have mean-field and Curie–Weiss temperatures (S + 1)/S times as large as these classical ones.", "The remaining notes are on the crystal's structure and ground state.", "r²SCAN leaves the 4f electron of trivalent Ce at the Fermi level, which can make an insulator a metal. A partly filled 4f shell has several states in r²SCAN, and a calculation can end in one that is up to 0.1 eV per atom above the lowest.", "r²SCAN+rVV10 can choose the wrong magnetic order, or give one to a crystal that really has none."], "caution": "Some of these results are doubtful; see the notes after them.", "values": {"neel_temperature_K": null}, "structure": {"cell": {"a": 7.651, "b": 4.417, "c": 8.28, "beta": 107.94}, "sites": [["Rb", "1a", 0, 0, 0], ["Rb", "1e", 0.5, 0.5, 0], ["La", "1f", 0, 0.5, 0.5], ["Ce", "1g", 0.5, 0, 0.5], ["Se", "2m", 0.2371, 0, 0.7045], ["Se", "2n", 0.2678, 0.5, 0.2966]], "relaxed_in": "r²SCAN+rVV10", "starting_structure": "a calculated one from the Alexandria database"}, "ground_state": {"method": "r²SCAN+rVV10", "program": "dft", "energy_above_hull_meV_per_atom": 0, "magnetic_order": "antiferromagnetic", "kind_of_order_is_decided_in_this_method": false}, "notes_on_the_results": {"notes": ["Because of the f moments of Ce, none of the figures below is given as a value.", "They are fitted to E = −Σ J e·e over pairs of unit vectors, so a positive J favours parallel spins. There are 5 couplings, out to 8.8 Å, which take in those of longer bonds. Of the couplings, 1 is too small to tell from none, and taken as none. The fit misses the energies by 0.00 meV per spin, where those energies span 0.34 meV per spin. The spins are Ce 1.0 μB, by the orders' net moments. Spin–orbit coupling is left out, and the functional describes the f moments of Ce badly, so what follows may be far from the truth.", "The chief couplings in meV, each with the first atom's number of such neighbours and how their spins lie: Ce–Ce −0.13 (2 at 4.42 Å, opposed), +0.04 (2 at 7.65 Å, parallel), −0.02 (6 at 8.83 Å, 67% opposed).", "All of one atom's couplings add up to: Ce +0.37 meV. In such a sum each counts as positive where it favours this order. In the model, parallel spins lie 0.34 meV per spin above this order, with the structure held.", "In the model this order is stable against every small turn, so no spiral, canting or other order lies lower.", "In a classical Monte Carlo (UppASD) it orders at 0.56 K, against 1.4 K in mean field. In one direction its order has next to no stiffness, since its layers or chains are hardly coupled or since couplings cancel, and a lone layer or chain of such spins never quite orders. So the Monte Carlo's figure is only an estimate: the temperature at which the order spreads across the finite sample that was simulated, or across one of its layers. Whether and where the real crystal orders would depend on its anisotropy and on quantum fluctuations, which are left out. The Curie–Weiss temperature is −1.2 K for these classical spins.", "Magnons, by UppASD's linear spin-wave theory without anisotropy: their band is 0.89 meV wide, and long waves travel at 0.52 km/s in the fastest direction. The long waves' speed in the slowest direction couldn't be settled.", "The remaining notes are on the crystal's structure and ground state.", "The magnetic order is undecided, since the lowest states are too close to rank with confidence.", "The gap depends on the order: in r²SCAN+rVV10 and on the same k-points, another state, with a net moment of 1.0 μB per formula unit, has a gap that is 0.08 eV narrower.", "Beside the open 4f shell of trivalent Ce, the gap in r²SCAN+rVV10 usually opens at the 4f levels, and one of this size was typically a third of HSE06's in our tests."]}, "run_times": {"this_property": ["r²SCAN+rVV10 single point, 14 runs (spin-polarised): from 34 s (16 atoms, 3×3×3 k-mesh) to 3.3 min (32 atoms, 12 k-points) on 16 vCPUs, summing to 17 min.", "r²SCAN+rVV10 single point, 2 runs (16 atoms, 18 k-points, spin-polarised): 3.7 to 4.1 min each on 4 vCPUs (Intel Xeon).", "UppASD, classical Heisenberg Monte Carlo temperature scan with the model's ground state and spin waves (2 spins and 10 couplings per cell, supercells of some thousands of spins): 23 s on 16 vCPUs (AMD EPYC).", "Together these used 5.2 vCPU-hours."]}}